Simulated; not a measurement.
{"formula": "KSb", "space_group": "P2_1/c", "property": "point defect", "of": {"defect": "Ge on Sb's site", "site": ["Sb", "4e", 0.3207, 0.5995, 0.2869]}, "method": {"name": "r²SCAN+rVV10 supercell at one k-point, searched from several starting structures in PBEsol, corrected for its size, and set against HSE06's band edges", "program": "VASP 6.6.1, with our DFT code for the band edges and the permittivity, and pydefect 0.10.1 for the correction", "known_error": "Twenty-four acceptors' levels were 0.26 eV from measured ones on average, and mostly too deep; formation energies were 0.5 eV off for Schottky and Frenkel pairs, nearly all in halides, and a like calculation of neutral oxygen vacancies was 0.8 eV off."}, "notes": ["Charges from +1 to −1 were calculated, in a supercell of 48 atoms whose images lie 10.0 Å apart. There, at one mean-value k-point, away from Γ, VASP relaxed eleven defect structures with PBEsol, and then, with r²SCAN+rVV10, the best at each charge that the defect held. A relaxation stops, often at its first step in the second functional, once it is predicted to gain under 4 meV more in the first or 8 meV in the second, and that gain is counted. One that runs out of steps may have up to 50 meV left. The size correction (after Kumagai and Oba) uses a static permittivity of 8.4 to 12.5 by axis. Of two sites it is on the one that is lowest at a charge of −1, by 0.00 eV in PBEsol. Its other charges were started only there, and on another site its levels may differ.", "The remaining notes are on the crystal's structure and ground state.", "Without spin–orbit coupling, a narrow gap in r²SCAN+rVV10 of a compound of Sb, Te, Hg or Tl can be too wide as well as too narrow."], "caution": "Some of these results are doubtful; see the notes after them.", "structure": {"cell": {"a": 7.149, "b": 6.932, "c": 13.352, "beta": 115.02}, "sites": [["K", "4e", 0.2205, 0.0992, 0.3313], ["K", "4e", 0.2403, 0.6675, 0.5325], ["Sb", "4e", 0.3175, 0.1677, 0.6217], ["Sb", "4e", 0.3207, 0.5995, 0.2869]], "relaxed_in": "r²SCAN+rVV10", "starting_structure": "a measured one from the Crystallography Open Database"}, "values": {"host_band_gap_eV": 1.23, "stable_charges": [1, 0, -1], "transition_levels": [{"charges": "+1/0", "above_valence_band_eV": 0.12, "below_conduction_band_eV": 1.1}, {"charges": "0/-1", "above_valence_band_eV": 0.8, "below_conduction_band_eV": 0.43}], "formation_energy_with_fermi_level_at_valence_band_top_eV": {"+1": 0.38, "0": 0.5, "-1": 1.3}, "formation_energy_with_fermi_level_in_mid_gap_eV": 0.5, "growth_for_these_energies": {"favours_the_defect": "most", "chemical_potentials_from_elements_at_0_K_eV": {"Ge": 0.0, "Sb": -0.53}, "in_equilibrium_with": ["elemental Ge", "solid K₅Sb₄ from the Materials Project"]}, "unpaired_electrons": {"+1": 0, "0": 1, "-1": 0}, "capture_of_a_carrier": {"charge_before": -1, "captures": "hole", "zero_phonon_line_eV": 0.8, "relaxation_energy_eV": 0.15, "mean_phonon_energy_meV": 14, "huang_rhys_factor": 11.2, "classical_barrier_to_nonradiative_capture_eV": 0.7, "emission_peak_if_radiative_eV": 0.65, "emission_width_at_300_K_eV": 0.21}}, "ground_state": {"method": "r²SCAN+rVV10", "program": "our DFT code", "energy_above_hull_meV_per_atom": 0, "magnetic_order": "none"}, "notes_on_the_results": {"notes": ["Aligned by the mean electrostatic potential, HSE06's valence-band top lies 0.18 eV below r²SCAN+rVV10's, and its conduction-band bottom 0.12 eV above r²SCAN+rVV10's, whose gap is 0.93 eV with the supercell's settings. These values leave out spin–orbit coupling, which narrows the ground state's gap by 0.03 eV. Unless it is said below, a deep level stays put while those edges move, so its depth changes by that edge's shift.", "At a charge of −1, it has 2 Sb at 2.70 to 2.74 Å, where Sb had 2 Sb at 2.86 Å. At a charge of 0, with one unpaired electron and 55% of the atoms' spin on one Ge, it has 2 Sb at 2.72 Å, where Sb had 2 Sb at 2.86 Å. At a charge of +1, it has 3 Sb at 2.69 to 2.94 Å and 1 K at 3.26 Å, where Sb had 2 Sb at 2.86 Å, and lies 1.0 Å off the site, and one Sb atom has moved 0.9 Å towards the defect's site.", "At a charge of −1 the defect can capture a hole from the valence-band top, which frees 0.80 eV. The atoms then move, by 2.4 amu^½ Å in mass-weighted distance, and give 0.15 eV to phonons, so the emission peaks at 0.65 eV. Of that relaxation, 0.07 eV is the correction for the cell's size, mostly for the ions' polarisation beyond it. The motion and its forces are only those within the cell. By the forces that set off that motion, the phonons' mean energy is 14 meV, and so the Huang–Rhys factor is 11. That makes the band 0.11 eV wide at half its height in the cold, and 0.21 eV at 300 K. The two states' parabolas cross 0.70 eV up, which is the classical barrier to capture without light. Any error in HSE06's gap passes into these energies. Stiff modes rule the phonons' mean energy, so the Huang–Rhys factor is a lower bound. In our tests in GaN, this method's emission peaks were 0.15 to 0.9 eV too low.", "The level (+1/0) lies inside r²SCAN's own valence band, and would leave the gap if it moved with that edge to HSE06's. Only the nearest neighbours are listed, so longer bonds may be left out.", "The remaining notes are on the crystal's structure and ground state.", "Learned potentials relaxed some other structures of this formula and put them higher, and DFT didn't calculate them, so one may still be lower."]}, "run_times": {"this_property": ["Our DFT code, r²SCAN single point (16 atoms, 18 k-points): 23 s on 4 vCPUs (Intel Xeon).", "Our DFT code, r²SCAN single point (16 atoms, 72 k-points): 11 s on 16 vCPUs (AMD EPYC).", "Our DFT code, r²SCAN single point with band energies, 3 runs (16 atoms, 48 k-points): from 7 s (bands at 33 k-points) to 18 s (bands at 91 k-points) on 16 vCPUs (AMD EPYC), summing to 34 s.", "Our DFT code, HSE06 single point with band energies (16 atoms, 24 k-points, bands at 4 k-points): 3.6 min on 32 vCPUs (AMD EPYC).", "Our DFT code, r²SCAN single point with band energies (16 atoms, 36 k-points, bands at 4 k-points): 18 s on 4 vCPUs (AMD EPYC).", "Our DFT code, r²SCAN DFPT Γ-point phonons, permittivity and Born charges with their ground state (16 atoms, 48 k-points, further k-points of its own for the field's response): 3.0 min on 16 vCPUs (AMD EPYC).", "pydefect, finite-size charge corrections, 11 runs: 2 to 3 s each on 4 vCPUs (AMD EPYC), summing to 25 s.", "Its runs, timed or not, include those on the perfect crystal, and any on an element, but not those behind its hull of competing phases."]}}